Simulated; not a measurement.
{"formula": "Ba2MgPt4Sn3", "space_group": "P-4m2", "property": "Mössbauer parameters", "of": {"nucleus": "119Sn"}, "method": {"name": "r²SCAN", "program": "dft", "known_error": "In our tests its isomer shifts missed 27 measured ones by 0.12 mm/s on average, and its splittings were typically a quarter off, and too large for tin(II)."}, "notes": ["The parameters are for atoms at rest. Velocities are for the γ ray of 23.87 keV. The splitting has the sign of eQVzz, for the excited level's tabulated quadrupole moment Q of −132 mb (Stone, IAEA, INDC(NDS)-0833, 2021). A site's number counts its element's sites in the structure's order.", "The isomer shift is against CaSnO₃ or SnO₂, from the density at the nucleus by a straight line that is fitted to the measured shifts of 27 sites. How well it ranks similar crystals hasn't been tested.", "Spin–orbit coupling is left out, which can move the gradients at and beside Pt and Sn. In our tests it moved some heavy elements' by next to nothing, and Bi's in Bi₂Se₃ by over half."], "structure": {"cell": {"a": 4.709, "c": 10.818}, "sites": [["Ba", "2g", 0, 0.5, 0.2544], ["Mg", "1a", 0, 0, 0], ["Pt", "1c", 0.5, 0.5, 0.5], ["Pt", "1d", 0, 0, 0.5], ["Pt", "2g", 0, 0.5, 0.873], ["Sn", "1b", 0.5, 0.5, 0], ["Sn", "2g", 0, 0.5, 0.6217]], "relaxed_in": "r²SCAN", "starting_structure": "a calculated one from the Alexandria database"}, "values": {"sites": {"Sn1": {"isomer_shift_mm_per_s": 1.73, "quadrupole_splitting_mm_per_s": 0.27, "Vzz_1e21_V_per_m2": -3.22, "asymmetry": 0, "Vzz_axis": "along c"}, "Sn2": {"isomer_shift_mm_per_s": 1.76, "quadrupole_splitting_mm_per_s": 0.18, "Vzz_1e21_V_per_m2": -2.14, "asymmetry": 0.2, "Vzz_axis": "along c (towards a neighbouring Pt)"}}, "mean_isomer_shift_mm_per_s": 1.75}, "ground_state": {"method": "r²SCAN", "program": "dft", "energy_above_hull_meV_per_atom": 51, "magnetic_order": "none"}, "notes_on_the_results": {"notes": ["By Löwdin's projections, Sn1's valence shell holds 1.45 s and 3.00 p electrons, of which the p orbital along the axis of Vzz holds 0.97 electrons, and the two across it 1.02 each on average; Sn2's valence shell holds 1.40 s and 2.73 p electrons, of which the p orbital along the axis of Vzz holds 0.92 electrons, and the two across it 0.90 each on average. These counts move charge from anions to cations, so they compare only between sites with like neighbours, and to about 0.03 electron. In our tests an imbalance of under 0.2 electron followed the gradient poorly. In a few test crystals an s electron was worth about +3.6 mm/s of shift, and a p electron −0.4."]}, "run_times": {"this_property": ["r²SCAN single point with electric field gradients (10 atoms, 1,620 k-points): 32 s on 16 vCPUs (AMD EPYC).", "r²SCAN single point with electric field gradients (10 atoms, 768 k-points): 66 s on 4 vCPUs (AMD EPYC).", "r²SCAN single point (10 atoms, 384 k-points): 50 s on 4 vCPUs (AMD EPYC).", "Together these used 16 vCPU-minutes."]}}